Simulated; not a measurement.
{"formula": "KAgSn2Br6", "space_group": "P1", "property": "spin–orbit splittings at the band edges", "method": {"name": "r²SCAN with spin–orbit coupling", "program": "dft", "known_error": "In our tests on 11 semiconductors with no atom heavier than tellurium, r²SCAN's split-off energies were typically 5% under the measured ones (in Carrier and Wei, arXiv:cond-mat/0403409), while its gaps are usually too narrow, and its spin splittings have had only one test against measurement (Sakano et al., arXiv:1205.3005)."}, "notes": ["The bands, and so the gap, were made self-consistent with spin–orbit coupling, with no atom moved.", "Coordinates of k are in the reciprocal axes of the conventional cell.", "The remaining notes are on the crystal's structure and ground state.", "r²SCAN+rVV10 puts Cu's and Ag's filled d levels too high, so such a compound's gap is typically 1 to 2 eV too narrow, and can close.", "With spin–orbit coupling a gap in r²SCAN+rVV10 is usually too narrow, so it needn't be nearer the real one than the gap without."], "caution": "The crystal's structure or ground state is in some doubt; see the notes after the results.", "values": {"r²SCAN_gap_without_the_coupling_eV": 2.79, "r²SCAN_gap_with_the_coupling_eV": 2.66, "valence_top_at": "near k = (0.42, −0.04, 0.46)", "conduction_bottom_at": "near k = (0.43, 0.1, 0.56)", "valence_spin_splitting_meV": 49, "valence_spin_splitting_coefficient_α_eV_Å": 0.48, "conduction_spin_splitting_meV": 120, "conduction_spin_splitting_coefficient_α_eV_Å": 0.53}, "structure": {"cell": {"a": 6.613, "b": 7.854, "c": 6.913, "alpha": 74.48, "beta": 70.36, "gamma": 71.61}, "sites": [["K", "1a", 0, 0, 0], ["Ag", "1a", 0.4326, 0.5016, 0.6067], ["Sn", "1a", 0.2368, 0.2973, 0.2546], ["Sn", "1a", 0.7521, 0.7703, 0.6563], ["Br", "1a", 0.01, 0.4252, 0.7564], ["Br", "1a", 0.1422, 0.8851, 0.5045], ["Br", "1a", 0.3685, 0.599, 0.9887], ["Br", "1a", 0.6092, 0.2123, 0.3832], ["Br", "1a", 0.4803, 0.1009, 0.951], ["Br", "1a", 0.7552, 0.6712, 0.3072]], "relaxed_in": "r²SCAN+rVV10", "starting_structure": "a calculated one from the Alexandria database"}, "ground_state": {"method": "r²SCAN+rVV10", "program": "dft", "energy_above_hull_meV_per_atom": 52, "magnetic_order": "none"}, "notes_on_the_results": {"notes": ["Without the coupling, neither edge is a threefold level that lies clear of the other bands, so no split-off energy is given.", "Spins at the valence edge: the band's two branches lie 49 meV apart. The edge lies 0.080 Å⁻¹ from the zone-boundary point k = (0.5, 0, 0.5), where time reversal makes them meet, and 13 meV higher than the band there. Near that point they part by 2αk, with a linear coefficient α of 0.48 eV Å roughly along [3 2 −2], 0.11 roughly along [3 −2 0], and next to nothing at right angles to both. The edge's offset is partly in a direction with less splitting, and parts the levels only as 0.055 Å⁻¹ would at the largest α. The spins keep mostly to one axis, roughly along [1 −1 3]. Their component along it makes up 95% of their squared length, with each direction of k weighted by its splitting squared. Rashba's pattern makes up 53% of the spins' squared length, with the same weights.", "Spins at the conduction edge: the band's two branches lie 115 meV apart. The edge lies 0.146 Å⁻¹ from the zone-boundary point k = (0.5, 0, 0.5), where time reversal makes them meet, and 41 meV lower than the band there. Near that point they part by 2αk, with a linear coefficient α of 0.53 eV Å roughly along [3 −1 −1], 0.25 roughly along [0 3 −1], and 0.06 at right angles to both. The spins point towards the point or away from it, in a radial pattern, one way where k lies roughly along [2 3 3] and the other way where it lies across that. Their component along any one axis makes up at most 80% of their squared length, with each direction of k weighted by its splitting squared. Rashba's pattern makes up 12% of the spins' squared length, with the same weights.", "The remaining notes are on the crystal's structure and ground state.", "The crystal's relaxation moved far from the starting structure."]}, "run_times": {"this_property": ["r²SCAN single point (10 atoms, 36 k-points): 21 s on 4 vCPUs (Intel Xeon).", "r²SCAN single point (10 atoms, 144 k-points): 19 s on 16 vCPUs (Intel Xeon).", "r²SCAN single point with band energies (10 atoms, 36 k-points, bands at 154 k-points): 15 s on 16 vCPUs (Intel Xeon).", "r²SCAN single point with band energies (10 atoms, 36 k-points, bands at 24 k-points): 19 s on 4 vCPUs (Intel Xeon).", "r²SCAN+SOC single point with band energies (10 atoms, 36 k-points, with a search for the band edges over many further k-points): 67 s on 16 vCPUs (Intel Xeon).", "Together these used 30 vCPU-minutes."]}}